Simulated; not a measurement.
{"formula": "Na2Ti3O7", "space_group": "P2_1/m", "property": "the electronic and static permittivities, Born charges and optical vibrations at Γ", "method": {"name": "a repeat of the dielectric response, starting from the crystal as relaxed in r²SCAN", "program": "VASP 6.6.1", "run_in": "r²SCAN", "the_first_calculation_was_run_in": "r²SCAN", "as_run": ["VASP calculated the response to a field from finite fields, and the vibrations at Γ from displacements in r²SCAN, for the crystal as our DFT code relaxed it."], "by_quantity": ["birefringence: r²SCAN, of the electrons alone, at long wavelengths; in size", "refractive index: r²SCAN, of the electrons alone, at long wavelengths"], "the_first_calculation_in_general": "Perturbation theory gives the electronic permittivity and, except in most magnets, the Born charges. Where it can't take the ground state's functional, another stands in. Harmonic vibrations give the ions' part. Against measurements, r²SCAN's electronic permittivity was typically 5% off (HSE06's 2%), at worst 31% high or 66% low, and the top frequency 3%. Across 120 crystals, r²SCAN's static permittivity was typically 4% off below 20, and 21% above. Our DFT code gives the electrons' response and force constants. A repeat uses VASP. Our own scripts take slopes where runs give only forces or Berry phases, impose symmetry and sum rules, find the modes, and apply Gonze and Lee's formulas.", "caveats": ["VASP's response to a field is on a fixed k-mesh, and unlike our DFT code's has no test of its own error."]}, "notes": ["VASP calculated the response to a field from finite fields, and the vibrations at Γ from displacements in r²SCAN, for the crystal as our DFT code relaxed it.", "VASP's response to a field is on a fixed k-mesh, and unlike our DFT code's has no test of its own error. We set its finite fields up to 2.5 times as strong as those from which VASP warns of tunnelling."], "values": {"electronic_permittivity": 4.16, "static_permittivity": 26.2, "refractive_index": 2.04, "birefringence": 0.266, "lowest_optical_vibration_at_Γ_in_cm⁻¹": 67, "highest_vibration_at_Γ_without_the_longitudinal_shift_in_cm⁻¹": 909, "highest_vibration_at_Γ_with_the_longitudinal_shift_in_cm⁻¹": 953}, "structure": {"cell": {"a": 8.551, "b": 3.784, "c": 9.137, "beta": 101.72}, "sites": [["Na", "2e", -0.0015, 0.25, 0.1585], ["Na", "2e", 0.1811, 0.25, 0.5854], ["Ti", "2e", 0.5313, 0.25, 0.2802], ["Ti", "2e", 0.6473, 0.25, 0.985], ["Ti", "2e", 0.7496, 0.25, 0.6763], ["O", "2e", 0.3034, 0.25, 0.3171], ["O", "2e", 0.415, 0.25, 0.0436], ["O", "2e", 0.5153, 0.25, 0.7535], ["O", "2e", 0.6497, 0.25, 0.4626], ["O", "2e", 0.7189, 0.25, 0.1876], ["O", "2e", 0.8255, 0.25, 0.9087], ["O", "2e", 0.9445, 0.25, 0.6532]], "relaxed_in": "r²SCAN", "starting_structure": "a measured one from the Crystallography Open Database"}, "notes_on_the_results": {"notes": ["Electronic permittivity ε∞, with the ions held: 4.40 along b, and from 3.51 to 4.58 in the plane of a and c, with a mean of 4.16. Well below the gap and above the vibrations, the mean gives a refractive index of 2.040, and the birefringence is 0.266.", "Born charges in e, as means over directions, with their range over an element's sites: Na +1.18 to +1.20, Ti +4.52 to +4.94, O −2.67 to −1.95.", "Static permittivity, with the ions free and the cell held: 23.0 along b, and from 8.94 to 46.8 in the plane of a and c, with a mean of 26.2. Of the 22.1 that the ions add to the mean, 6.29 comes from the vibration at 67 cm⁻¹ (kinetic energy 87% Na), 2.46 from that at 230 cm⁻¹ (34% Na, 34% O and 32% Ti) and 2.31 from that at 199 cm⁻¹ (55% Na, 23% O and 22% Ti). The polar vibrations' mean frequency, weighted by what each adds and taken over inverse squares, is 114 cm⁻¹.", "Optical vibrations at Γ, without the longitudinal shift, run from 67 to 909 cm⁻¹, and number 69. The lowest one's kinetic energy is 91% Na, and the highest one's 82% O and 18% Ti. With the field that a long polar wave brings, the highest frequency in any direction is 953 cm⁻¹."]}, "run_times": {"this_calculation": ["VASP, r²SCAN finite-field permittivity and Born charges with their ground state (24 atoms, 54 k-points): 1.9 h on 16 vCPUs (AMD EPYC).", "VASP, r²SCAN forces in one displaced cell for Γ phonons, 48 runs (24 atoms, 36 k-points): 2.2 to 15 min each on 16 vCPUs, summing to 3.1 h.", "Together these used 80 vCPU-hours."]}}